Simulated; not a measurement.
{"formula": "Cs2RbIrBr6", "space_group": "Fm-3m", "property": "relaxed structure and formation energy", "method": {"name": "r²SCAN+rVV10", "program": "dft"}, "notes": ["A learned potential took the relaxation's first steps, and DFT finished it. No distortion of lower symmetry was looked for, except any that an order of spins or orbitals brings, so the crystal may be unstable against one.", "The values with spin–orbit coupling rest on a further run, with no atom moved. All the others leave it out.", "The hull is built from a list of measured and predicted phases of these elements, in the same method. Most of those were relaxed by a learned potential and then loosely by DFT, which in a few left the potential's cell as it was.", "In our tests the cohesive energies of 22 transition metals missed by 0.4 eV per atom on average, and a compound carries its elements' errors in proportion.", "The formation energy is relative to bcc Cs, bcc Rb, fcc Ir and solid Br₂.", "Our list of phases has no other structure of this formula, so none was compared.", "In our tests on compounds of Rh, Ir, Pd, Pt or Au with oxygen or a halogen, the gap in r²SCAN+rVV10 was typically 30 to 50% narrower than HSE06's, which may itself be too wide.", "With spin–orbit coupling a gap in r²SCAN+rVV10 is usually too narrow, so it needn't be nearer the real one than the gap without."], "structure": {"cell": {"a": 11.262}, "sites": [["Cs", "8c", 0.25, 0.25, 0.25], ["Rb", "4a", 0, 0, 0], ["Ir", "4b", 0.5, 0.5, 0.5], ["Br", "24e", 0.2791, 0, 0]], "relaxed_in": "r²SCAN+rVV10", "before_relaxation": {"source": "a calculated one from the Alexandria database", "space_group": "Fm-3m", "cell": {"a": 11.54}, "sites": [["Cs", "8c", 0.25, 0.25, 0.25], ["Rb", "4a", 0, 0, 0], ["Ir", "4b", 0.5, 0.5, 0.5], ["Br", "24e", 0.2821, 0, 0]]}}, "values": {"formation_energy_eV_per_atom": -1.367, "energy_above_hull_meV_per_atom": 34, "cohesive_energy_eV_per_atom": 3.25, "band_gap_eV": 2.09, "gap_is_direct": true, "least_direct_gap_eV": 2.09, "density_g_per_cm3": 4.76, "volume_Å3_per_atom": 35.71, "magnetic_order": "none", "formation_energy_with_spin_orbit_eV_per_atom": -1.365, "band_gap_with_spin_orbit_eV": 1.85, "least_direct_gap_with_spin_orbit_eV": 1.85, "dimensions_of_bonding": 3, "is_polar": false, "nearest_neighbours_Å": {"Ir–Br": 2.49, "Rb–Br": 3.14, "Cs–Br": 4.0}, "neighbours": {"Cs": "12 Br at 4.00 Å [CsBr₁₂ cuboctahedron]", "Rb": "6 Br at 3.14 Å [RbBr₆ octahedron]", "Ir": "6 Br at 2.49 Å [IrBr₆ octahedron]", "Br": "1 Ir at 2.49 Å, 1 Rb at 3.14 Å and 4 Cs at 4.00 Å"}, "lowest_mixture_of_other_formulas": [{"formula": "Cs3Ir2Br9", "space_group": "P6_3/mmc", "share_of_atoms": 0.7, "formation_energy_eV_per_atom": -1.139, "structure_is_by_analogy": true}, {"formula": "RbBr", "space_group": "Pm-3m", "share_of_atoms": 0.2, "formation_energy_eV_per_atom": -1.985, "structure_is_from": "the Materials Project"}, {"formula": "CsBr", "space_group": "Pm-3m", "share_of_atoms": 0.1, "formation_energy_eV_per_atom": -2.06, "structure_is_from": "the Materials Project"}], "energy_above_that_mixture_meV_per_atom": 34}, "notes_on_the_results": {"notes": ["The RbBr in the mixture lies 3 meV per atom below its usual form, which is in space group Fm-3m (COD 9009737).", "No moments survive from a start with parallel spins.", "The band gap is direct, at X."], "on_the_method": {"known_error": "On compounds with a large volume per atom in our tests, it missed measured formation enthalpies by 0.06 eV per atom and volumes by 1.7% on average. Its competing phases and elements may have used any of our builds. Put on one zero, their energies agreed within 0.13 meV per atom in nine of ten, but about one magnetic run in fifty ended in another state."}}, "run_times": {"relaxation_and_ground_state": ["The learned potential PET-MAD, first guess at the structure, which DFT may not use (10 atoms): 10 s on 4 vCPUs (Intel Xeon).", "r²SCAN+rVV10 single point, 2 runs (10 atoms): 9 s (16 k-points) and 12 s (3×3×3 k-mesh, spin-polarised) on 4 vCPUs (Intel Xeon).", "r²SCAN+rVV10 relaxation (10 atoms, 3×3×3 k-mesh, 5 steps): 16 s on 4 vCPUs (Intel Xeon).", "r²SCAN+rVV10 relaxation (10 atoms, 5×5×5 k-mesh, 2 steps): 6 s on 16 vCPUs (Intel Xeon).", "r²SCAN+rVV10 single point with band energies, 2 runs (10 atoms, 3×3×3 k-mesh): 9 s (bands at 3 k-points) and 16 s (bands at 22 k-points) on 4 vCPUs (Intel Xeon).", "r²SCAN+rVV10+SOC single point with band energies, 2 runs (10 atoms, 16 k-points): 7 s (bands at 7 k-points) and 8 s (with a search for the band edges over many further k-points) on 16 vCPUs (Intel Xeon).", "Together these used 10 vCPU-minutes."]}}